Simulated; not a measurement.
{"fragment": "Ti(N(CH3)2)3", "formula": "TiC6H18N3", "face": "Al₃Ti(110)", "about": "Part of a network of reactions for the thermal atomic layer deposition of Al3Ti on itself. The slab was cut from the crystal at rev-vdW-DF2's lattice (a = 3.833, c = 8.610 Å), and is 8.1 Å thick, with its lowest 57% of atoms held and Al outermost. In rev-vdW-DF2 it had the lowest surface energy of 23 endings of 9 low-index faces that aren't polar, each in its smallest cell, at chemical potentials midway between those of the film's equilibria with its two neighbouring solids. In rev-vdW-DF2's tests of this slab with Cl, CO and an adatom, a finer k-mesh than the energies' moved an energy of adsorption by up to 0.03 eV (1.9%), a wider cell (where the site was the same) by 0.007 eV (0.5%), and more held layers by 0.07 eV (4.5%), where the percentages are of those energies' mean size.", "method": "Plane-wave PAW DFT. rev-vdW-DF2 made the structures and vibrations, from starts that learned potentials proposed, and r²SCAN+rVV10, optB88-vdW and RPBE are single points on those structures. optB88-vdW is close kin to rev-vdW-DF2, so their agreement shows little, and RPBE has no dispersion, so it binds large fragments too weakly. A star marks what is adsorbed. Each fragment is alone in its cell on a clean face, where a film that grows is crowded and rough. Energies are electronic, with no zero-point energy unless they say so. The slab is Al88Ti24, with its lowest 64 atoms held, in a cell of 1.87 nm² by 25 Å, with a dipole correction. Its k-mesh is 2×2 shifted for structures and 2×2 shifted for energies, which are extrapolated from a Gaussian smearing of 0.2 eV. Each energy had a search for lower electronic states. rev-vdW-DF2's also tested for a magnet, and the other methods have spin only where it found one. Free molecules and solids were relaxed in rev-vdW-DF2 too, in cells and meshes of their own, and each method has one cutoff for them and the slab. Atoms count as bonded within 1.22 times the sum of their covalent radii plus 0.1 Å, and hollows of different stacking aren't told apart. Wavenumbers are with the slab held still, so by the reduced mass the stretch of a bond to one of its atoms is too low, by up to about half where that atom is much the lighter.", "search": "The learned potential PET-MAD relaxed 112 starts, which were made by docking it at random sites. It then tried 96 changes to the lowest. Another learned potential relaxed 144 more starts. DFT relaxed 4 of the proposed structures.", "known_errors": ["Against 9 binding energies of H, O and small molecules on Ru, Rh and Ir, derived from measurements, the mean absolute error was 0.33 eV (29% of the mean size) in rev-vdW-DF2, 0.49 (43%) in r²SCAN+rVV10, 0.33 (29%) in optB88-vdW and 0.29 (25%) in RPBE. In rev-vdW-DF2, all of them were too strong. RPBE's error is mostly that of NH₃ and two alkanes, which it binds too weakly or not at all. In rev-vdW-DF2, 7 differences between them of over 0.2 eV (0.61 on average) were 25% off, and 100% had the right sign. So rev-vdW-DF2 missed our pass mark (0.2 eV and 25%, with differences under 50% off and 85% right in sign). Trends between faces are barely tested. No measured case had a halogen, a precursor or a large ligand, or was on Mo or a compound.", "In all 26 whole reactions that were checked against tabulated enthalpies (of metal halides, carbonyls and RuO₄), all four methods put the way from the gaseous precursor to the film too far uphill, by a mean 1.6 to 1.9 eV a molecule (47% to 57% of the mean size). Their spread doesn't show this error, and how it's shared among the steps is unknown.", "A random 75 early fragments were searched again, about three times as hard and from another seed. In rev-vdW-DF2 that found a state over 0.1 eV lower (3% of a mean formation energy) in 6 of them, by at most 0.8 eV. The larger ones among them had had about 50 to 65 starts on PET-MAD, where later ones have 112."], "formation_energy_eV": {"reaction": "Ti(solid) + 6 CH4(g) + 3 NH3(g) → Ti(N(CH3)2)3* + 7.5 H2(g)", "rev-vdW-DF2": 2.16, "r²SCAN+rVV10": 2.6, "optB88-vdW": 1.86, "RPBE": 5.26, "range": "3.40 eV, 114% of their mean size (0.74 eV without RPBE)", "signs": "agree"}, "in_rev-vdW-DF2": {"bonded": "Ti to 4 Al and 1 Ti; N to 1 Al (×2)", "bonds_to_the_slab_Å": {"Ti1–Ti(s)": [2.87], "Ti1–Al(s)": [2.89, 2.89, 3.18, 3.18], "N6–Al(s)": [2.01], "N24–Al(s)": [2.01]}, "own_bonds_Å": {"Ti1–N6": 2.14, "C2–N6": 1.47, "N6–C7": 1.48, "Ti1–N15": 1.9, "C11–N15": 1.46, "N15–C16": 1.44, "Ti1–N24": 2.14, "C20–N24": 1.48, "N24–C25": 1.47}, "bader_charge_e": -0.57, "bader_charges_e": {"Ti1": 1.43, "C2": 0.29, "N6": -1.35, "C7": 0.3, "C11": 0.31, "N15": -1.11, "C16": 0.34, "C20": 0.3, "N24": -1.35, "C25": 0.29}, "work_function_eV": {"clean": 4.31, "with_it": 3.43}, "d_band_centre_of_the_bonded_atoms_when_clean_eV": 1.23, "largest_move_of_a_slab_atom_Å": 0.15, "poses_and_their_eV_above_it_on_the_structures_mesh": [["Ti to 4 Al and 1 Ti; N to 1 Al (×2)", 0.0], ["Ti to 5 Al; N to 1 Al (×2)", 0.32], ["Ti to 3 Al and 1 Ti; N to 1 Al (×2)", 0.41], ["Ti to 3 Al and 1 Ti; N to 1 Al (×3)", 0.43]], "structure_Å": "Ti1 0.00 0.00 1.64; C2 -0.73 2.76 2.83; H3 -1.69 2.65 2.31; H4 -0.84 2.38 3.87; H5 -0.51 3.84 2.89; N6 0.35 2.05 2.12; C7 1.62 2.36 2.81; H8 1.57 2.08 3.88; H9 2.46 1.82 2.35; H10 1.84 3.45 2.75; C11 0.78 -0.62 4.15; H12 0.48 -1.52 4.70; H13 1.60 -0.12 4.70; H14 -0.09 0.07 4.16; N15 1.19 -0.95 2.78; C16 2.32 -1.84 2.78; H17 2.08 -2.79 3.30; H18 3.19 -1.39 3.30; H19 2.62 -2.09 1.76; C20 -1.94 -2.11 2.82; H21 -1.67 -1.99 3.88; H22 -2.94 -2.56 2.76; H23 -1.22 -2.81 2.36; N24 -1.92 -0.80 2.12; C25 -2.85 0.09 2.83; H26 -2.96 1.05 2.31; H27 -3.86 -0.37 2.89; H28 -2.51 0.28 3.86; Ti(s) 0.20 -0.17 -1.22; Al(s) -2.26 -1.00 0.14; Al(s) 2.60 0.63 -0.07; Al(s) 0.46 2.43 0.14; Al(s) -0.03 -2.68 -0.07"}, "run_times": ["a search for a fragment's poses with the learned potential PET-MAD (140 atoms): 867 s on 16 vCPUs (AMD EPYC).", "relaxations with a learned potential, and not DFT (140 atoms): 29 s on one shared H100.", "rev-vdW-DF2 relaxation of a slab, 5 runs (112 to 140 atoms): 39 to 965 s each on 16 vCPUs (AMD EPYC, Intel Xeon).", "rev-vdW-DF2 single point on a slab, with a search for lower electronic states, 3 runs (112 to 140 atoms): 31 to 264 s each on 16 vCPUs (AMD EPYC, Intel Xeon).", "r²SCAN+rVV10 single point on a slab, with a search for lower electronic states, 2 runs (112 to 140 atoms): 135 to 267 s each on 16 vCPUs (AMD EPYC, Intel Xeon).", "optB88-vdW single point on a slab, with a search for lower electronic states, 2 runs (112 to 140 atoms): 34 to 50 s each on 16 vCPUs (AMD EPYC).", "RPBE single point on a slab, with a search for lower electronic states, 2 runs (112 to 140 atoms): 22 to 42 s each on 16 vCPUs (AMD EPYC).", "rev-vdW-DF2 force constants of an adsorbate by finite differences in the DFT code, 5 runs (140 atoms): 625 to 1,366 s each on 16 vCPUs (AMD EPYC, Intel Xeon)."]}